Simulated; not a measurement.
{"property": "how strain changes a hop's barrier", "host": "zinc-blende InP", "formula": "InP", "defect": "an interstitial Cr", "symbol": "Cr_i", "method": "Plane-wave PAW DFT, in a supercell of 256 sites with one k-point away from Γ, Gaussian smearing of 0.01 eV and no symmetry, at 0 K and without vibrations, dispersion or spin–orbit coupling. The starts are the lowest form and the highest saddle of the lowest path for long-range travel that a search with elastic bands had found in r²SCAN, without strain and with an older build. r²SCAN relaxed the atoms to 0.005 eV/Å without strain, and to 0.01 at each strain of the series. The saddle, to twice those forces, came from a minimum-mode search that tested its curvature and order once but not its ends, and was mostly followed by relaxations across that mode and our own Newton steps along it. HSE06 and PBEsol each moved the atoms again, without strain. Each method has its own lattice and elastic constants, and its cutoff's middle is 570 eV in r²SCAN, 390 eV in HSE06 and 390 eV in PBEsol. Each relaxed cell was searched for lower electronic states, with an open shell's net spin held. A strained one starts from the unstrained structure and magnetic order, so another form may come lower under strain. Dipoles come from the stress less the perfect supercell's, averaged over the defect's own symmetry. Charged formation energies have Kumagai and Oba's correction, with r²SCAN's static permittivity and its slope in the strain. Their dipoles take the band edge's own slope, in place of the program's estimated offset. A barrier is a plain difference of energies.", "known_error": "This kind missed its check against measurements. The main methods missed five measured migration volumes, all small, by 93% of their mean size on average. Only one was in a host with a gap, germanium, where r²SCAN has the right sign but over twice the size. No saddle's anisotropy was checked. A migration volume can depend on the supercell's size, mostly in oxides and Ge. In r²SCAN a larger supercell changed 13 of 77 migration volumes by over 10% and 0.5 Å³, with a median of 19% among those. Ten of them were among the 32 in oxides, and two among the five in Ge.", "definitions": "Strain and stress are positive in tension. The conventional cell's a lies along x and its b in the plane of x and y, and tensors are listed as xx, yy, zz, yz, xz and xy. The elastic dipole is minus the formation energy's slope in the strain, with the atoms' chemical potentials fixed. The relaxation volume is that energy's slope in the pressure, where 1 Å³ is 6.24 meV/GPa. It's the crystal's change of volume at a fixed number of sites. An atom's listed neighbours are only its nearest, and may leave out bonds that are over about a tenth longer. A charged defect's values depend on where its electrons go, and have the Fermi level tied to the valence band's top unless they name the conduction band. Where a strain splits either edge, dipoles and slopes take its mean. The barrier is the saddle's energy over the lowest form's, which needn't lie beside it, and leaves out the defect's formation. The migration dipole is the saddle's less the mean over the lowest form's orientations, and a positive migration volume means that pressure raises the barrier. Under biaxial strain the crystal is a film on the named plane with a free face, and under uniaxial stress a bar along the named direction with free sides, both by linear elasticity. Slopes are for the printed orientation under each equivalent plane or direction. The series takes at each sign the one that lowers the energy most, as if the defect could turn, and does so for the form and the saddle separately, so it gives the easiest copy of this hop, which needn't be enough for long-range travel. The barrier's slopes hold only while a strain splits the lowest form's orientations by less than kT.", "notes": ["This charge needn't be the stable one at a given Fermi level."], "host_crystal": {"space_group": "F-43m", "a_b_c_Å": {"r²SCAN": [5.907, 5.907, 5.907], "HSE06": [5.902, 5.902, 5.902], "PBEsol": [5.878, 5.878, 5.878]}, "volume_per_atom_Å3": {"r²SCAN": 25.76, "HSE06": 25.7, "PBEsol": 25.39}, "bulk_modulus_GPa": {"r²SCAN": 68, "HSE06": 69, "PBEsol": 67}, "elastic_constants_in_r²SCAN_GPa": {"C11": 98, "C12": 53, "C44": 46}, "band_gap_eV": {"r²SCAN": 1.03, "HSE06": 1.36, "PBEsol": 0.57}, "gap_under_pressure_meV_per_GPa": {"r²SCAN": 85.4, "HSE06": 88.5, "PBEsol": 80.2}}, "lowest_form": {"charge": 1, "net_spin_μB": 5, "structure_in_r²SCAN": {"point_group_within_0.04_Å": "-43m", "in_words": "One Cr lies between the sites, with 4 P at 2.55 to 2.56 Å and 6 In at 3.05 Å. The largest moments, in μB, are 3.94 on Cr, 0.12 on P, 0.12 on P and 0.12 on P.", "nearest_atoms_Å": ["Cr 0.00 0.00 0.00", "P -1.48 -1.47 1.48", "P 1.48 1.48 1.48", "P 1.48 -1.48 -1.47", "P -1.47 1.48 -1.47", "In 0.00 0.00 3.05", "In 0.00 0.00 -3.05", "In 0.00 -3.05 0.00", "In 3.05 0.00 0.00", "In -3.05 0.00 0.00", "In 0.00 3.05 0.00"]}, "Bader_charges_and_volumes_in_r²SCAN": "Cr +0.77 e and 14.2 Å³; the perfect host's In +0.97 e and 21.6 Å³; the perfect host's P -0.97 e and 30.0 Å³", "elastic_dipole_eV": {"r²SCAN": [4.8, 4.8, 4.8, 0.0, 0.0, 0.0], "HSE06": [5.0, 5.0, 5.0, 0.0, 0.0, 0.0], "PBEsol": [4.0, 4.0, 4.0, 0.0, 0.0, 0.0]}, "relaxation_volume_Å3": {"r²SCAN": 11.2, "HSE06": 11.5, "PBEsol": 9.7}, "relaxation_volume_with_the_Fermi_level_at_the_conduction_band_Å3": {"r²SCAN": 24.9, "HSE06": 25.7, "PBEsol": 22.5}}, "saddle": {"charge": 1, "net_spin_μB": 5, "structure_in_r²SCAN": {"point_group_within_0.04_Å": "mm2", "in_words": "One Cr lies between the sites, with 4 In at 2.75 to 2.82 Å, 5 P at 2.76 to 2.90 Å and 1 P at 3.06 Å. The largest moments, in μB, are 4.13 on Cr.", "nearest_atoms_Å": ["Cr 0.00 0.00 0.00", "In -1.64 -1.49 -1.64", "In 1.64 -1.49 1.64", "P 0.00 -2.76 0.00", "In 1.58 1.73 -1.58", "In -1.58 1.73 1.58", "P 0.01 0.12 2.90", "P -0.01 0.12 -2.90", "P 2.90 0.12 0.01", "P -2.90 0.12 -0.01", "P 0.00 3.06 0.00"]}, "Bader_charges_and_volumes_in_r²SCAN": "Cr +0.79 e and 13.9 Å³", "elastic_dipole_eV": {"r²SCAN": [4.5, 4.7, 4.5, 0.0, 0.6, 0.0], "HSE06": [4.7, 4.7, 4.7, 0.0, 0.0, 0.0], "PBEsol": [3.6, 4.4, 3.6, 0.0, 1.1, 0.0]}, "relaxation_volume_Å3": {"r²SCAN": 10.7, "HSE06": 10.8, "PBEsol": 9.2}, "relaxation_volume_with_the_Fermi_level_at_the_conduction_band_Å3": {"r²SCAN": 24.3, "HSE06": 25.0, "PBEsol": 22.1}}, "hop": {"largest_moves_between_its_ends": "Cr by (3.0, 0.0, -3.0) Å", "barrier_eV": {"r²SCAN": 0.78, "HSE06": 0.73, "PBEsol": 0.83}, "migration_dipole_eV": {"r²SCAN": [-0.3, -0.1, -0.3, 0.0, 0.6, 0.0], "HSE06": [-0.3, -0.3, -0.3, 0.0, 0.0, 0.0], "PBEsol": [-0.5, 0.4, -0.5, 0.0, 1.1, 0.0]}, "migration_volume_Å3": {"r²SCAN": -0.5, "HSE06": -0.7, "PBEsol": -0.5}, "slopes_of_the_barrier": {"meV_per_%_of_biaxial_strain": {"(0 0 1), (1 0 0)": {"r²SCAN": 1, "HSE06": 3, "PBEsol": -4}, "(0 1 0)": {"r²SCAN": 5, "HSE06": 3, "PBEsol": 14}}, "meV_per_%_of_strain_under_uniaxial_stress": {"[1 1 0], [1 -1 0], [0 1 1], [0 1 -1]": {"r²SCAN": 0, "HSE06": 1, "PBEsol": -2}, "[1 0 -1]": {"r²SCAN": 8, "HSE06": 1, "PBEsol": 18}, "[1 0 1]": {"r²SCAN": -4, "HSE06": 1, "PBEsol": -4}}}, "classical_rates_with_an_assumed_prefactor_of_1e13_per_s": {"at_400_°C": {"log10_of_hops_per_s": {"r²SCAN": 7.1, "HSE06": 7.5, "PBEsol": 6.8}, "factor_at_1_GPa_of_pressure": {"r²SCAN": 1.1, "HSE06": 1.1, "PBEsol": 1.1}, "range_of_the_methods_in_decades": 0.7}}}, "agreement_of_the_methods": "Each of the defect's volumes and slopes has 3 methods. Of the 7 that aren't close to zero, they agree on every sign, and their range is a median 16% of the largest size.", "series_in_r²SCAN": {"hydrostatic_pressure": {"volume_change_%": [-1.5, 0.0, 1.5], "pressure_GPa": [1.06, 0.0, -0.99], "lowest_form": {"mean_distance_from_Cr_to_its_4_nearest_P_Å": [2.544, 2.554, 2.564]}, "saddle": {"mean_distance_from_Cr_to_its_4_nearest_In_Å": [2.779, 2.787, 2.796]}, "barrier_eV": [0.78, 0.785, 0.787]}, "biaxial_strain_on_(0 0 1)_unless_another_is_named": {"strain_%": [-2.0, -1.0, 0.0, 1.0, 2.0], "stress_GPa": [-1.98, -0.96, 0.0, 0.9, 1.75], "volume_change_per_unit_strain": 0.91, "lowest_form": {"mean_distance_from_Cr_to_its_4_nearest_P_Å": [2.542, 2.548, 2.554, 2.56, 2.566]}, "saddle": {"plane": ["(0 1 0)", "(0 1 0)", null, "(0 0 1)", "(0 0 1)"], "mean_distance_from_Cr_to_its_4_nearest_In_Å": [2.782, 2.785, 2.787, 2.795, 2.802]}, "barrier_eV": [0.75, 0.773, 0.785, 0.777, 0.755]}, "uniaxial_stress_along_[1 1 0]_unless_another_is_named": {"strain_%": [-1.0, 0.0, 1.0], "stress_GPa": [-0.94, 0.0, 0.91], "volume_change_per_unit_strain": 0.45, "lowest_form": {"mean_distance_from_Cr_to_its_4_nearest_P_Å": [2.551, 2.554, 2.557]}, "saddle": {"direction": ["[1 0 -1]", null, "[1 0 1]"], "mean_distance_from_Cr_to_its_4_nearest_In_Å": [2.788, 2.787, 2.791]}, "barrier_eV": [0.772, 0.785, 0.779]}}, "run_times": ["r²SCAN relaxation and search for lower states of the perfect supercell, in the DFT code (256 atoms): 238 s on 32 vCPUs (AMD EPYC).", "r²SCAN relaxation and search for lower states, in the DFT code (257 atoms): 992 s on 32 vCPUs (AMD EPYC 9755).", "r²SCAN relaxations and searches for lower states under strain of the perfect supercell, in the DFT code, 6 runs (256 atoms): 348 to 792 s each on 32 vCPUs (AMD EPYC).", "r²SCAN relaxations and searches for lower states under strain, in the DFT code (257 atoms): 6,389 s on 32 vCPUs (AMD EPYC 9755).", "r²SCAN saddle search and search for lower states, in the DFT code (257 atoms): 4,946 s on 32 vCPUs (AMD EPYC 9755).", "r²SCAN saddle searches and searches for lower states under strain, in the DFT code (257 atoms): 7,365 s on 32 vCPUs (AMD EPYC 9755).", "HSE06 relaxation and search for lower states of the perfect supercell, in the DFT code (256 atoms): 72 s on one H200.", "HSE06 relaxation and search for lower states, in the DFT code (257 atoms): 78 s on one H100.", "HSE06 saddle search and search for lower states, in the DFT code (257 atoms): 97 s on one H100.", "PBEsol relaxation and search for lower states of the perfect supercell, in the DFT code (256 atoms): 129 s on 32 vCPUs (AMD EPYC).", "PBEsol relaxation and search for lower states, in the DFT code (257 atoms): 343 s on 32 vCPUs (Intel Xeon 6975P-C).", "PBEsol saddle search and search for lower states, in the DFT code (257 atoms): 344 s on 32 vCPUs (Intel Xeon 6975P-C)."]}